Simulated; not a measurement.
{"series": "The ions of MoOₙCl(OMe), in the gas", "what_changes": "the number of O ligands, n", "about": "These values are gathered from the members' own records, and the series may have further members that aren't given here. A pair of members is compared in the methods that have both. The methods disagree on it if two put it in opposite orders, each by more than any stated margin, and it's otherwise too close to tell if one is within that margin. Signs are counted likewise. A percentage is null where the mean size is within the margin. Agreement between methods doesn't show that they're right.", "quantities": [{"quantity": "the vertical ionisation energy, in eV", "methods_and_checks": ["Single points in PySCF, in a triple-zeta basis with diffuse functions (quadruple zeta for CCSD(T)), on ωB97X-D3(BJ) structures, with a shared spin–orbit shift and, unless the value is vertical, zero-point energy. A member may never have been made. The check that follows covers only the members that are marked as within it. On 24 measured vertical ionisation energies of transition metals' compounds (d⁰ and d¹⁰ halides and oxides, metallocenes and two carbonyls), ωB97M-V is off by a mean of 0.22 eV (2.3%), which passes the limit of 5% that was set beforehand, as do its trends."], "members": [{"member": "MoCl(OMe)", "ωB97M-V": 7.91, "PBE0-D3(BJ)": 7.9, "r²SCAN-D4": 7.81, "B2GP-PLYP-D3(BJ)": 7.82, "CCSD(T)": 7.91}, {"member": "MoOCl(OMe)", "ωB97M-V": 8.73, "PBE0-D3(BJ)": 8.59, "r²SCAN-D4": 8.29, "B2GP-PLYP-D3(BJ)": 8.33, "CCSD(T)": 8.46}, {"member": "MoO2Cl(OMe)", "note": "In the reference determinant of B2GP-PLYP-D3(BJ), MoO2Cl(OMe)⁺ at the neutral's structure is a mixture of spins (⟨S²⟩ is 0.95, against 0.75 for a pure doublet), which makes B2GP-PLYP-D3(BJ) less sure.", "ωB97M-V": 11.46, "PBE0-D3(BJ)": 11.17, "r²SCAN-D4": 10.89, "B2GP-PLYP-D3(BJ)": 11.72, "CCSD(T)": 11.5}], "agreement": {"margin": 0.05, "all methods": {"on_each_member's_sign": {"agree": 3, "disagree": 0}, "on_each_pair's_order": {"agree": 3, "disagree": 0}}, "PBE0-D3(BJ) against ωB97M-V": {"on_each_member's_sign": {"agree": 3, "disagree": 0}, "on_each_pair's_order": {"agree": 3, "disagree": 0}, "mean_difference": -0.147, "mean_absolute_difference_as_percent_of_the_mean_size": 1.6, "mean_absolute_difference_in_changes_between_members_as_percent_of_their_mean_size": 7.9}, "r²SCAN-D4 against ωB97M-V": {"on_each_member's_sign": {"agree": 3, "disagree": 0}, "on_each_pair's_order": {"agree": 3, "disagree": 0}, "mean_difference": -0.37, "mean_absolute_difference_as_percent_of_the_mean_size": 4.0, "mean_absolute_difference_in_changes_between_members_as_percent_of_their_mean_size": 13.2}, "B2GP-PLYP-D3(BJ) against ωB97M-V": {"on_each_member's_sign": {"agree": 3, "disagree": 0}, "on_each_pair's_order": {"agree": 3, "disagree": 0}, "mean_difference": -0.0767, "mean_absolute_difference_as_percent_of_the_mean_size": 2.7, "mean_absolute_difference_in_changes_between_members_as_percent_of_their_mean_size": 18.6}, "CCSD(T) against ωB97M-V": {"on_each_member's_sign": {"agree": 3, "disagree": 0}, "on_each_pair's_order": {"agree": 3, "disagree": 0}, "mean_difference": -0.0767, "mean_absolute_difference_as_percent_of_the_mean_size": 1.1, "mean_absolute_difference_in_changes_between_members_as_percent_of_their_mean_size": 8.7}}}, {"quantity": "the adiabatic ionisation energy, in eV", "methods_and_checks": ["Single points in PySCF, in a triple-zeta basis with diffuse functions (quadruple zeta for CCSD(T)), on ωB97X-D3(BJ) structures, with a shared spin–orbit shift and, unless the value is vertical, zero-point energy. A member may never have been made. Each ion has the lowest form that any start reached. Other isomers weren't searched for, and may lie lower. The check that follows covers only the members that are marked as within it. On 23 measured adiabatic ionisation energies of transition metals' compounds (small oxides, carbonyls, Cp compounds and three monofluorides), ωB97M-V is off by a mean of 0.22 eV (2.9%), which passes the limit of 5% that was set beforehand, as do its trends."], "members": [{"member": "MoCl(OMe)", "ωB97M-V": 7.45, "PBE0-D3(BJ)": 7.41, "r²SCAN-D4": 7.31, "B2GP-PLYP-D3(BJ)": 7.28, "CCSD(T)": 7.35}, {"member": "MoOCl(OMe)", "ωB97M-V": 8.3, "PBE0-D3(BJ)": 8.19, "r²SCAN-D4": 7.96, "B2GP-PLYP-D3(BJ)": 7.96, "CCSD(T)": 8.13}, {"member": "MoO2Cl(OMe)", "ωB97M-V": 10.75, "PBE0-D3(BJ)": 10.64, "r²SCAN-D4": 10.56, "B2GP-PLYP-D3(BJ)": 10.78, "CCSD(T)": 10.87}], "agreement": {"margin": 0.05, "all methods": {"on_each_member's_sign": {"agree": 3, "disagree": 0}, "on_each_pair's_order": {"agree": 3, "disagree": 0}}, "PBE0-D3(BJ) against ωB97M-V": {"on_each_member's_sign": {"agree": 3, "disagree": 0}, "on_each_pair's_order": {"agree": 3, "disagree": 0}, "mean_difference": -0.0867, "mean_absolute_difference_as_percent_of_the_mean_size": 1.0, "mean_absolute_difference_in_changes_between_members_as_percent_of_their_mean_size": 2.1}, "r²SCAN-D4 against ωB97M-V": {"on_each_member's_sign": {"agree": 3, "disagree": 0}, "on_each_pair's_order": {"agree": 3, "disagree": 0}, "mean_difference": -0.223, "mean_absolute_difference_as_percent_of_the_mean_size": 2.5, "mean_absolute_difference_in_changes_between_members_as_percent_of_their_mean_size": 6.1}, "B2GP-PLYP-D3(BJ) against ωB97M-V": {"on_each_member's_sign": {"agree": 3, "disagree": 0}, "on_each_pair's_order": {"agree": 3, "disagree": 0}, "mean_difference": -0.16, "mean_absolute_difference_as_percent_of_the_mean_size": 2.0, "mean_absolute_difference_in_changes_between_members_as_percent_of_their_mean_size": 11.2}, "CCSD(T) against ωB97M-V": {"on_each_member's_sign": {"agree": 3, "disagree": 0}, "on_each_pair's_order": {"agree": 3, "disagree": 0}, "mean_difference": -0.05, "mean_absolute_difference_as_percent_of_the_mean_size": 1.5, "mean_absolute_difference_in_changes_between_members_as_percent_of_their_mean_size": 8.8}}}, {"quantity": "the adiabatic electron affinity, in eV", "methods_and_checks": ["Single points in PySCF, in a triple-zeta basis with diffuse functions (quadruple zeta for CCSD(T)), on ωB97X-D3(BJ) structures, with a shared spin–orbit shift and, unless the value is vertical, zero-point energy. A member may never have been made. Each ion has the lowest form that any start reached. Other isomers weren't searched for, and may lie lower. The check that follows covers only the members that are marked as within it. On 36 measured adiabatic electron affinities of transition metals' compounds (mostly oxides and carbonyls, with only two halides), ωB97M-V is off by a mean of 0.20 eV (9.8%), which passes the limit of 12% that was set beforehand, as do its trends."], "members": [{"member": "MoCl(OMe)", "ωB97M-V": 1.41, "PBE0-D3(BJ)": 1.45, "r²SCAN-D4": 1.41, "B2GP-PLYP-D3(BJ)": 1.39, "CCSD(T)": 1.49}, {"member": "MoOCl(OMe)", "ωB97M-V": 1.59, "PBE0-D3(BJ)": 1.38, "r²SCAN-D4": 1.35, "B2GP-PLYP-D3(BJ)": 1.47, "CCSD(T)": 1.57}, {"member": "MoO2Cl(OMe)", "ωB97M-V": 2.07, "PBE0-D3(BJ)": 1.9, "r²SCAN-D4": 1.72, "B2GP-PLYP-D3(BJ)": 1.67, "CCSD(T)": 1.87}], "agreement": {"margin": 0.05, "all methods": {"on_each_member's_sign": {"agree": 3, "disagree": 0}, "on_each_pair's_order": {"agree": 2, "disagree": 1}}, "PBE0-D3(BJ) against ωB97M-V": {"on_each_member's_sign": {"agree": 3, "disagree": 0}, "on_each_pair's_order": {"agree": 2, "disagree": 1}, "mean_difference": -0.113, "mean_absolute_difference_as_percent_of_the_mean_size": 8.3, "mean_absolute_difference_in_changes_between_members_as_percent_of_their_mean_size": 37.9}, "r²SCAN-D4 against ωB97M-V": {"on_each_member's_sign": {"agree": 3, "disagree": 0}, "on_each_pair's_order": {"agree": 2, "disagree": 1}, "mean_difference": -0.197, "mean_absolute_difference_as_percent_of_the_mean_size": 11.6, "mean_absolute_difference_in_changes_between_members_as_percent_of_their_mean_size": 53.0}, "B2GP-PLYP-D3(BJ) against ωB97M-V": {"on_each_member's_sign": {"agree": 3, "disagree": 0}, "on_each_pair's_order": {"agree": 3, "disagree": 0}, "mean_difference": -0.18, "mean_absolute_difference_as_percent_of_the_mean_size": 10.7, "mean_absolute_difference_in_changes_between_members_as_percent_of_their_mean_size": 57.6}, "CCSD(T) against ωB97M-V": {"on_each_member's_sign": {"agree": 3, "disagree": 0}, "on_each_pair's_order": {"agree": 3, "disagree": 0}, "mean_difference": -0.0467, "mean_absolute_difference_as_percent_of_the_mean_size": 5.9, "mean_absolute_difference_in_changes_between_members_as_percent_of_their_mean_size": 42.4}}}, {"quantity": "the peak of the total cross section for ionisation by electrons, in Å²", "methods_and_checks": ["The binary-encounter-Bethe (BEB) model, on PySCF's Hartree–Fock orbitals with its threshold moved to DFT's ionisation energy, or on G₀W₀'s levels from ωB97X-D3(BJ). Both have core potentials beyond Ne. On 1 measured peak cross section of a transition metal's compound, BEB on Hartree–Fock's levels is off by 0.30 Å² (2.0%), but that is too few to judge."], "members": [{"member": "MoCl(OMe)", "BEB on Hartree–Fock's levels": 12.3, "BEB on G₀W₀'s levels": 14.3}, {"member": "MoOCl(OMe)", "BEB on Hartree–Fock's levels": 12.4, "BEB on G₀W₀'s levels": 14.6}, {"member": "MoO2Cl(OMe)", "BEB on Hartree–Fock's levels": 12.6, "BEB on G₀W₀'s levels": 14.9}], "agreement": {"BEB on G₀W₀'s levels against BEB on Hartree–Fock's levels": {"on_each_member's_sign": {"agree": 3, "disagree": 0}, "on_each_pair's_order": {"agree": 3, "disagree": 0}, "mean_difference": 2.17, "mean_absolute_difference_as_percent_of_the_mean_size": 17.4, "mean_absolute_difference_in_changes_between_members_as_percent_of_their_mean_size": 100.0}}}, {"quantity": "the mean static electronic polarisability, in Å³", "methods_and_checks": ["ωB97M-V without its VV10 term, in PySCF, with all electrons in x2c-TZVPPall and diffuse functions. The polarisability is the electronic part alone, from the dipole in small static fields. The check that follows covers only the members that are marked as within it. On 16 measured polarisabilities (of hydrides, halides, three metallocenes and OsO4), ωB97M-V is off by a mean of 0.31 Å³ (3.6%), which passes the limit of 6% that was set beforehand, as do its trends."], "members": [{"member": "MoCl(OMe)", "ωB97M-V": 11.8}, {"member": "MoOCl(OMe)", "ωB97M-V": 11.2}, {"member": "MoO2Cl(OMe)", "ωB97M-V": 11.2}]}]}